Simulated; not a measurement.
{"material": "amorphous SiO₂/largely crystalline HfO₂ with an oxide layer of 50% Ag and 50% Ge", "family": "dipole layers between amorphous silica and largely crystalline hafnia", "design": {"dopant": "Ag", "codopant": "Ge", "share": 50}, "added_cations_1e14_per_cm2": {"Ag": 3.63, "Ge": 3.63}, "method": "Learned potentials made this structure. NEP89 quenched the two films, and PET-MAD relaxed them, and then, with every mass set to 25 u, melted the middle of the stack at 5000 K, held it at 3200 K for 4.5 ps, cooled it to 1400 K in 9 ps and then to 100 K, and relaxed it. r²SCAN at 500 eV (PAW, Γ point, dipole correction) then relaxed it for up to 12 steps, towards 0.12 eV/Å. Atoms tagged 0 stayed where the potentials put them, and those tagged 2 moved as one body. The undoped stacks' and crystalline oxides' values were calculated beforehand in the DFT code, with the same PAW files. A threshold shift is the vacuum step of a blank, which is the same stack with a layer of HfO₂, less this stack's.", "check_against_measurements": "This method missed its check: for six elements, differences between mean shifts were 0.32 V off, where 0.25 was allowed and predicting no change gives 0.44. That supports a large change's direction, and not its size. The other quantities are unchecked. No measured shift was compared for Ag. No measured shift was compared for Ge.", "limits": "There is no silicon channel, gate metal or fixed charge, and the layer was put at the interface by hand. The potentials have no explicit long-range electrostatics. PET-MAD's energies favour large dipoles more than r²SCAN's do, so it probably exaggerates differences between layers. The slab's free faces can set its gap. The melt's height is fixed by an assumed volume for each oxide, which the added thickness mostly repeats.", "note": "This is one small glass. Its step scatters from glass to glass by 0.6 to 1.2 V, depending on the layer, so only the mean of many is a prediction. A state's shares are as the DFT code divides it among the atoms, and another division would give other shares.", "zero_of_the_shifts": "The blank only adds HfO₂ to HfO₂, which should shift nothing, yet its vacuum step lies 0.26 ± 0.05 V from that of the stack with no layer, for an unknown cause. So the zero of these shifts is unsure by about that much, and those from the blank were mostly more negative than the measured ones.", "threshold_shift_of_all_cells_V": {"mean": -0.768, "standard_error": 0.079, "cells": 123, "mean_from_the_stack_with_no_layer": -0.512}, "r2SCAN": {"vacuum_step_hafnia_less_silica_eV": -1.438, "slab_gap_eV": 2.426, "highest_filled_state_shares": {"O": 0.43, "Si": 0.01, "Hf": 0.02, "Ag": 0.54, "Ge": 0.01}, "lowest_empty_state_shares": {"O": 0.37, "Si": 0.01, "Hf": 0.04, "Ag": 0.55, "Ge": 0.02}, "threshold_shift_V": -0.561, "largest_force_left_eV_per_angstrom": 0.223, "dopants": {"Ag": {"effective_coordination_number": 2.57, "oxygen_bond_angstrom": 2.283, "share_of_its_oxygens_on_Si": 0.4, "share_of_its_oxygens_on_Hf": 0.5}, "Ge": {"effective_coordination_number": 4.3, "oxygen_bond_angstrom": 1.789, "share_of_its_oxygens_on_Si": 0.07, "share_of_its_oxygens_on_Hf": 0.73}}, "Si_O_Si_bridges": 47, "oxygens_on_one_Si": 2, "O_O_bonds": 0}, "HSE06_on_that_structure": {"vacuum_step_hafnia_less_silica_eV": -1.535, "slab_gap_eV": 3.525}, "structure_from_the_learned_potentials": {"cell_angstrom": [10.5, 10.5, 29.0], "elements": "O O O O Si O O Si O O O Si O O Si O O Si O O O O O O O O O O Si O Si O Si O O Si O Si O O O O Si O Si O O Si O O Si Si Si O O Si O O O O O Si Si O Si Si O Si Si Si O O O O O O O O O O O Hf Hf O Hf Hf O O O O O O O O O O O O O Hf O Hf O Hf O O O Hf O O O O Hf O O O O O Hf O Hf O Hf Hf Hf Hf Hf Hf Hf Hf O O O Hf Hf O O Hf O O O Hf O Hf Ag Ag O O O Ge O O O Ag O O Ge Ge O Ge Ag O", "tags": "101111010100111100110011010010011000100010010101010101110000000101001001112111112221212111222121222222121211122211112212112111112122122222221112111111111111111111", "positions_angstrom": [[1.187, 1.804, 10.091], [8.316, 8.392, 5.522], [4.958, 3.883, 11.804], [1.353, 0.378, 12.33], [1.402, 1.849, 11.711], [7.141, 5.646, 17.721], [6.318, 6.711, 5.343], [4.421, 2.392, 11.606], [1.421, 1.264, 5.597], [6.49, 0.379, 10.237], [6.534, 1.057, 6.022], [5.37, 5.598, 6.035], [4.037, 9.698, 10.267], [4.33, 5.237, 9.728], [8.627, 8.877, 11.657], [0.121, 2.754, 12.193], [9.181, 1.003, 5.663], [1.27, 0.757, 8.894], [7.669, 10.026, 12.343], [8.079, 2.056, 11.706], [0.269, 9.429, 5.798], [5.67, 9.144, 5.83], [8.15, 7.389, 12.202], [3.129, 7.492, 9.11], [2.613, 5.385, 7.638], [6.665, 5.612, 10.916], [7.86, 4.992, 8.199], [8.038, 2.604, 7.38], [5.058, 5.386, 11.188], [3.978, 0.631, 5.798], [2.709, 4.539, 6.254], [9.151, 6.145, 10.173], [2.711, 8.772, 10.039], [3.137, 3.019, 6.551], [5.168, 0.045, 8.095], [8.206, 8.943, 8.422], [1.487, 9.722, 9.467], [0.126, 0.5, 6.18], [1.202, 4.577, 5.661], [2.591, 0.856, 7.967], [2.866, 2.41, 12.118], [9.595, 8.329, 7.843], [6.825, 8.054, 6.104], [4.502, 6.562, 12.083], [2.78, 1.459, 6.466], [4.363, 1.821, 10.066], [8.992, 4.563, 5.86], [8.134, 5.948, 11.434], [10.44, 6.802, 5.869], [5.544, 1.432, 12.35], [10.389, 5.257, 6.342], [1.21, 9.293, 12.554], [3.793, 6.082, 8.478], [10.138, 8.987, 12.224], [9.379, 3.597, 9.955], [6.946, 0.873, 11.717], [3.939, 5.173, 5.366], [8.042, 10.459, 7.856], [7.034, 8.044, 7.733], [0.086, 0.824, 7.793], [4.993, 6.322, 7.435], [9.786, 8.22, 6.228], [7.77, 4.099, 6.849], [8.398, 8.924, 10.044], [9.235, 4.966, 9.068], [4.975, 0.363, 9.643], [6.305, 4.276, 6.191], [5.329, 0.082, 6.472], [9.201, 3.216, 11.527], [7.97, 1.132, 6.744], [10.423, 5.112, 7.977], [2.133, 8.405, 11.537], [3.134, 0.09, 16.45], [10.407, 1.133, 17.89], [5.698, 7.06, 23.603], [9.826, 6.991, 20.032], [0.644, 0.448, 15.269], [6.76, 3.412, 16.586], [4.544, 0.17, 19.923], [7.114, 3.766, 19.597], [8.461, 1.808, 21.841], [1.741, 8.805, 23.229], [4.327, 0.056, 22.13], [7.07, 10.44, 19.819], [9.575, 3.558, 22.13], [5.949, 5.443, 19.612], [5.739, 5.303, 21.647], [9.883, 3.418, 19.655], [4.24, 8.916, 18.139], [7.143, 7.104, 19.886], [8.14, 7.054, 23.655], [2.888, 0.056, 23.654], [3.212, 5.306, 21.842], [2.606, 1.822, 18.333], [0.448, 7.058, 23.601], [1.822, 7.131, 19.404], [5.698, 3.556, 23.605], [0.49, 8.804, 21.644], [2.889, 3.556, 23.657], [1.74, 5.306, 23.229], [8.14, 0.055, 23.653], [6.993, 8.805, 23.23], [4.595, 5.426, 18.139], [1.741, 1.804, 23.229], [2.066, 5.22, 17.817], [0.489, 5.306, 21.643], [9.906, 0.048, 20.044], [0.671, 8.75, 19.57], [4.6, 7.102, 20.022], [3.212, 1.807, 21.841], [8.463, 8.805, 21.84], [8.46, 5.307, 21.839], [8.508, 7.107, 18.424], [4.154, 6.674, 16.014], [1.851, 3.636, 19.792], [9.787, 8.693, 18.111], [8.139, 3.557, 23.657], [5.739, 1.798, 21.647], [3.169, 7.107, 17.749], [0.488, 1.797, 21.645], [3.327, 3.71, 18.33], [7.192, 8.718, 17.902], [6.991, 1.804, 23.231], [5.795, 8.802, 19.525], [8.413, 3.724, 17.96], [0.675, 5.285, 19.399], [0.862, 1.78, 19.525], [5.642, 5.265, 16.244], [4.326, 3.557, 22.133], [6.192, 1.816, 19.596], [2.889, 7.055, 23.655], [5.74, 8.804, 21.647], [1.965, 10.231, 19.286], [9.577, 0.057, 22.128], [6.992, 5.306, 23.231], [3.212, 8.806, 21.84], [0.448, 3.558, 23.599], [4.327, 7.058, 22.13], [5.699, 0.057, 23.603], [0.448, 0.056, 23.601], [5.095, 1.441, 17.876], [8.56, 10.395, 18.363], [9.677, 5.429, 17.99], [9.577, 7.056, 22.128], [6.292, 9.667, 15.953], [3.443, 7.028, 13.944], [1.8, 8.923, 14.058], [5.721, 1.059, 15.059], [7.86, 1.799, 18.389], [5.474, 2.189, 16.263], [6.796, 5.786, 14.804], [9.524, 2.993, 16.196], [1.78, 8.274, 16.789], [8.5, 4.379, 14.734], [4.27, 3.542, 16.309], [8.72, 4.632, 12.271], [3.477, 0.167, 18.283], [9.907, 1.28, 16.192], [4.62, 3.511, 19.93], [1.822, 9.681, 15.724], [6.116, 7.46, 13.558], [8.564, 0.179, 16.313]]}, "structure_after_r2SCAN": {"cell_angstrom": [10.5, 10.5, 29.0], "elements": "O O O O Si O O Si O O O Si O O Si O O Si O O O O O O O O O O Si O Si O Si O O Si O Si O O O O Si O Si O O Si O O Si Si Si O O Si O O O O O Si Si O Si Si O Si Si Si O O O O O O O O O O O Hf Hf O Hf Hf O O O O O O O O O O O O O Hf O Hf O Hf O O O Hf O O O O Hf O O O O O Hf O Hf O Hf Hf Hf Hf Hf Hf Hf Hf O O O Hf Hf O O Hf O O O Hf O Hf Ag Ag O O O Ge O O O Ag O O Ge Ge O Ge Ag O", "tags": "101111010100111100110011010010011000100010010101010101110000000101001001112111112221212111222121222222121211122211112212112111112122122222221112111111111111111111", "positions_angstrom": [[1.185, 1.742, 10.138], [8.316, 8.392, 5.522], [4.752, 3.893, 11.83], [1.219, 0.234, 12.353], [1.347, 1.724, 11.769], [5.682, 4.764, 17.24], [6.318, 6.711, 5.343], [4.347, 2.36, 11.641], [1.421, 1.264, 5.597], [6.447, 0.443, 10.237], [6.534, 1.057, 6.022], [5.37, 5.598, 6.035], [4.015, 9.692, 10.254], [4.314, 5.193, 9.695], [8.419, 8.824, 11.602], [0.101, 2.69, 12.214], [9.181, 1.003, 5.663], [1.27, 0.757, 8.894], [7.592, 10.038, 12.334], [8.072, 2.065, 11.705], [0.269, 9.429, 5.798], [5.67, 9.144, 5.83], [7.965, 7.346, 12.208], [3.145, 7.497, 9.061], [2.613, 5.385, 7.638], [6.624, 5.457, 10.938], [7.86, 4.992, 8.199], [8.038, 2.604, 7.38], [5.002, 5.356, 11.164], [3.978, 0.631, 5.798], [2.709, 4.539, 6.254], [9.091, 6.141, 10.18], [2.701, 8.76, 9.985], [3.137, 3.019, 6.551], [5.168, 0.045, 8.095], [8.206, 8.943, 8.422], [1.483, 9.707, 9.412], [0.126, 0.5, 6.18], [1.202, 4.577, 5.661], [2.591, 0.856, 7.967], [2.819, 2.247, 12.207], [9.595, 8.329, 7.843], [6.825, 8.054, 6.104], [4.481, 6.618, 11.953], [2.78, 1.459, 6.466], [4.304, 1.806, 10.1], [8.992, 4.563, 5.86], [8.073, 5.898, 11.434], [10.44, 6.802, 5.869], [5.564, 1.514, 12.394], [10.389, 5.257, 6.342], [0.994, 9.133, 12.354], [3.793, 6.082, 8.478], [9.991, 8.915, 11.824], [9.405, 3.605, 9.967], [6.921, 0.905, 11.707], [3.939, 5.173, 5.366], [8.042, 10.459, 7.856], [7.034, 8.044, 7.733], [0.086, 0.824, 7.793], [4.993, 6.322, 7.435], [9.786, 8.22, 6.228], [7.77, 4.099, 6.849], [8.136, 8.858, 10.016], [9.235, 4.966, 9.068], [4.938, 0.368, 9.639], [6.305, 4.276, 6.191], [5.329, 0.082, 6.472], [9.212, 3.218, 11.538], [7.97, 1.132, 6.744], [10.423, 5.112, 7.977], [2.071, 8.33, 11.433], [1.747, -0.595, 16.138], [8.987, 0.225, 17.348], [4.207, 6.213, 23.074], [8.335, 6.15, 19.499], [-0.751, -0.526, 14.781], [5.291, 2.547, 16.016], [3.1, -0.64, 19.444], [5.677, 2.907, 19.065], [6.969, 0.962, 21.312], [0.249, 7.959, 22.701], [2.836, -0.79, 21.601], [5.609, 9.591, 19.276], [8.083, 2.712, 21.601], [4.499, 4.562, 19.094], [4.248, 4.456, 21.118], [8.411, 2.556, 19.092], [2.812, 8.12, 17.685], [5.66, 6.256, 19.361], [6.649, 6.208, 23.127], [1.397, -0.79, 23.125], [1.72, 4.46, 21.313], [1.158, 0.998, 17.977], [-1.044, 6.212, 23.073], [0.343, 6.29, 18.938], [4.207, 2.709, 23.076], [-1.001, 7.958, 21.116], [1.397, 2.709, 23.129], [0.249, 4.459, 22.701], [6.648, -0.791, 23.125], [5.501, 7.958, 22.702], [3.166, 4.526, 17.611], [0.249, 0.957, 22.701], [0.638, 4.42, 17.319], [-1.003, 4.46, 21.114], [8.411, -0.81, 19.507], [-0.811, 7.914, 19.027], [3.09, 6.238, 19.434], [1.72, 0.961, 21.312], [6.971, 7.959, 21.312], [6.969, 4.461, 21.311], [7.04, 6.246, 17.892], [2.87, 5.976, 15.632], [0.366, 2.838, 19.279], [8.311, 7.826, 17.563], [6.648, 2.711, 23.128], [4.247, 0.952, 21.119], [1.803, 6.264, 17.38], [-1.003, 0.951, 21.117], [1.868, 2.873, 17.823], [5.717, 7.86, 17.364], [5.5, 0.958, 22.703], [4.37, 7.951, 19.009], [6.958, 2.856, 17.38], [-0.784, 4.463, 18.859], [-0.64, 0.956, 19.016], [4.235, 4.45, 15.733], [2.834, 2.711, 21.605], [4.77, 0.99, 19.084], [1.397, 6.209, 23.126], [4.248, 7.957, 21.118], [0.505, 9.385, 18.866], [8.086, -0.79, 21.6], [5.5, 4.459, 22.703], [1.72, 7.96, 21.311], [-1.043, 2.712, 23.07], [2.835, 6.212, 21.602], [4.207, -0.789, 23.074], [-1.044, -0.79, 23.073], [3.66, 0.7, 17.404], [7.089, 9.533, 17.803], [8.218, 4.577, 17.444], [8.086, 6.21, 21.599], [4.586, 8.824, 15.538], [3.179, 6.852, 13.66], [1.183, 8.426, 13.811], [4.093, 0.181, 14.542], [6.43, 0.947, 17.855], [3.957, 1.356, 15.738], [5.552, 5.073, 14.468], [8.105, 2.078, 15.659], [0.4, 7.505, 16.434], [7.174, 3.62, 14.296], [2.777, 2.722, 15.786], [8.701, 4.614, 12.28], [2.02, -0.642, 17.923], [8.489, 0.357, 15.648], [3.16, 2.692, 19.432], [0.552, 8.908, 15.392], [5.979, 7.16, 13.727], [7.103, -0.696, 15.753]]}, "run_times": ["melt and quench of 2 cells with the learned potential PET-MAD, 64 runs (162 atoms): 2,078 to 6,622 s each on 4 vCPUs (AMD EPYC, Intel Xeon).", "r²SCAN relaxation, 127 runs (162 atoms): 109 to 910 s each on 16 vCPUs (AMD EPYC, Intel Xeon).", "HSE06 single point, 3 runs (162 atoms): 580 to 706 s each on 16 vCPUs (AMD EPYC)."]}